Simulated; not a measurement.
{"formula": "LiAgRhF5", "space_group": "C2/c", "property": "electric field gradients and quadrupole couplings", "method": {"name": "r²SCAN", "program": "dft", "known_error": "In our tests on 74 crystals, 83 quadrupole couplings of various elements lay typically 10% from the measured ones, and within 25% four times in five, though small ones can be far off."}, "notes": ["The gradients are for atoms at rest. Vzz is the tensor's principal value of largest size. A coupling is the size of eQVzz/h, for the isotope's tabulated quadrupole moment Q (Stone, IAEA, INDC(NDS)-0833, 2021). A site's number counts its element's sites in the structure's order.", "The remaining notes are on the crystal's structure and ground state.", "r²SCAN puts Cu's and Ag's filled d levels too high, so such a compound's gap is typically 1 to 2 eV too narrow, and can close."], "caution": "Some of these results are doubtful; see the notes after them.", "structure": {"cell": {"a": 6.61, "b": 9.335, "c": 7.224, "beta": 111.4}, "sites": [["Li", "4e", 0, 0.3125, 0.25], ["Ag", "4e", 0, 0.65, 0.25], ["Rh", "4a", 0, 0, 0], ["F", "4e", 0, 0.9125, 0.25], ["F", "8f", 0.1146, 0.1894, 0.1139], ["F", "8f", 0.1954, 0.4367, 0.4327]], "relaxed_in": "r²SCAN", "starting_structure": "a calculated one from the Alexandria database"}, "values": {"sites": {"Li": {"Vzz_1e21_V_per_m2": 0.055, "asymmetry": 0.66, "Vzz_axis": "at 50° to its shortest bond (to F)", "isotope": "7Li", "quadrupole_coupling_size_MHz": 0.053, "highest_NQR_line_MHz": 0.028}, "Ag": {"Vzz_1e21_V_per_m2": 8.42, "asymmetry": 0.48}, "Rh": {"Vzz_1e21_V_per_m2": 5.04, "asymmetry": 0.55}, "F1": {"Vzz_1e21_V_per_m2": 15.2, "asymmetry": 0.96}, "F2": {"Vzz_1e21_V_per_m2": 13.5, "asymmetry": 0.28}, "F3": {"Vzz_1e21_V_per_m2": 14.0, "asymmetry": 0.17}}}, "ground_state": {"method": "r²SCAN", "program": "dft", "energy_above_hull_meV_per_atom": 10, "magnetic_order": "none"}, "notes_on_the_results": {"notes": ["Where the asymmetry is near 1, Vzz's sign and axis say little."]}, "run_times": {"this_property": ["r²SCAN single point with electric field gradients (16 atoms, 192 k-points): 13 s on 16 vCPUs (Intel Xeon)."]}}